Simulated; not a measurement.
{"formula": "KNaZrF6", "space_group": "P-31c", "property": "orbital make-up of the electronic states", "method": {"name": "r²SCAN, with Löwdin's projections of the states", "program": "our DFT code", "known_error": "In our tests on 61 crystals, our DFT code and VASP agreed within 0.05 eV on a centre and 1 point on a share nine times in ten, but another choice of orbitals often changes a share by 10 to 60% of itself, and typically moves a centre by 0.1 eV, or by 0.3 for an early metal's d and 0.7 for a metal's p."}, "notes": ["Our DFT code projects the states on free atoms' orbitals, made orthogonal by Löwdin's method, and our own script averages over energy, so counts and shares are approximate.", "A shell's centre is the mean energy of the middle 80% of its filled states, over all its element's atoms, and its marks are the means around their 10% and 90% points. Its count includes its share of the bonds, so a formally empty shell has one too.", "What a shell has below the lowest energy that is counted, as in the 2s bands of N, O and F, is left out, so its count can be short.", "Energies are from the valence-band top, and states are counted down to −12 eV, or −17 for K 3p. A shell may have gaps between its marks, so its centre is a mean and needn't be a level. Weight in a distant band can pull a mark far out, and the centre too.", "The shares of the highest filled and the lowest empty state are means over any states that are degenerate with them. Those within 0.3 eV can differ, since a flatter band nearby can outweigh that state.", "The rest of the states lies in shells that aren't named, such as most elements' outer s, or in no orbital, as between the atoms. Most metals' empty p shells aren't projected on, so their neighbours' counts and shares take in part of that weight.", "The remaining notes are on the crystal's structure and ground state.", "The gap of a halide in r²SCAN is typically 25 to 35% too narrow, by our tests."], "structure": {"cell": {"a": 5.818, "c": 10.78}, "sites": [["K", "2b", 0, 0, 0], ["Na", "2c", "1/3", "2/3", 0.25], ["Zr", "2d", "2/3", "1/3", 0.25], ["F", "12i", 0.0352, 0.3886, 0.6462]], "relaxed_in": "r²SCAN", "starting_structure": "a calculated one from the Alexandria database"}, "values": {"filled_shells": {"K 3p": {"electrons_per_atom": 6.0, "centre_eV": -8.48, "lower_mark_eV": -8.5, "upper_mark_eV": -8.4}, "Zr 4d": {"electrons_per_atom": 1.5, "centre_eV": -1.85, "lower_mark_eV": -2.2, "upper_mark_eV": -1.5}, "F 2p": {"electrons_per_atom": 5.6, "centre_eV": -0.8, "lower_mark_eV": -2.0, "upper_mark_eV": -0.1}}, "shares_within_0.3_eV_of_the_valence_band_top_percent": {"F 2p": 99, "the rest": 1}, "shares_within_0.3_eV_of_the_conduction_band_bottom_percent": {"Zr 4d": 81, "F 2p": 15, "the rest": 4}, "shares_of_the_highest_filled_state_percent": {"F 2p": 99, "the rest": 1}, "shares_of_the_lowest_empty_state_percent": {"Zr 4d": 68, "F 2p": 12, "the rest": 20}}, "ground_state": {"method": "r²SCAN", "program": "our DFT code", "energy_above_hull_meV_per_atom": 39, "magnetic_order": "none"}, "notes_on_the_results": {"notes": ["The highest energy at which K 3p holds most of the states is −8.43 eV, and the next band begins 6.15 eV above that."]}, "run_times": {"this_property": ["Our DFT code, r²SCAN single point with density of states (18 atoms, 75 k-points, 726-point k-mesh for the density of states): 8 s on 16 vCPUs (AMD EPYC)."]}}